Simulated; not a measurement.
{"formula": "SrCa8As6", "space_group": "R-3", "property": "self-trapping of a carrier as a small polaron", "of": {"carrier": "hole"}, "method": {"name": "r²SCAN+rVV10 supercell at one k-point, searched from several distortions in PBEsol, with the carrier's self-interaction avoided by taking its energy from an orbital of the distorted, neutral cell and its forces from a run with a twentieth of it", "program": "VASP 6.6.1, with our DFT code for the permittivities", "known_error": "In 34 cases in oxides and halides, of which only three were free holes, it agreed with measurement on whether a carrier traps itself."}, "notes": ["A starting distortion around a single atom was calculated for As and Ca, and for no other element.", "The remaining notes are on the crystal's structure and ground state.", "The gap in r²SCAN+rVV10 is typically 20 to 30% too narrow, by our tests."], "values": {"trapping_energy_eV": 0.0}, "structure": {"cell": {"a": 8.282, "c": 21.805}, "sites": [["Sr", "3a", 0, 0, 0], ["Ca", "6c", 0, 0, 0.333], ["Ca", "18f", 0.0006, 0.335, 0.7816], ["As", "18f", 0.0008, 0.3375, 0.9224]], "relaxed_in": "r²SCAN+rVV10", "starting_structure": "a calculated one from the Alexandria database"}, "ground_state": {"method": "r²SCAN+rVV10", "program": "our DFT code", "energy_above_hull_meV_per_atom": 20, "magnetic_order": "none"}, "notes_on_the_results": {"notes": ["The supercell has 60 atoms, and its images lie 12.0 Å apart. In that cell, at one mean-value k-point, away from Γ, VASP relaxed three starting distortions with PBEsol, in which none bound the hole, and then the likeliest of them with r²SCAN+rVV10. In r²SCAN+rVV10, at that k-point, the undistorted cell's highest filled orbital is 78% on As and 21% on Ca, counting only what lies within spheres about the atoms.", "No self-trapped hole was found. From the likeliest starting structure it spread too far to count as localised in both functionals, even when the forces that it exerts on the atoms were artificially increased. So the trapping energy is given as 0. A large polaron, wider than the cell, isn't ruled out."]}, "run_times": {"this_property": ["Our DFT code, r²SCAN single point, 2 runs (15 atoms): 11 s (3×3×3 k-mesh) and 18 s (98 k-points) on 4 vCPUs (AMD EPYC).", "Our DFT code, r²SCAN single point with band energies, 2 runs (15 atoms, 3×3×3 k-mesh): 10 s (bands at 31 k-points) and 11 s (bands at 44 k-points) on 16 vCPUs (AMD EPYC).", "Our DFT code, r²SCAN single point with band energies (15 atoms, 3×3×3 k-mesh, bands at 7 k-points): 15 s on 4 vCPUs (AMD EPYC).", "Our DFT code, r²SCAN DFPT Γ-point phonons, permittivity and Born charges with their ground state (15 atoms, 50 k-points, further k-points of its own for the field's response): 70 s on 16 vCPUs (Intel Xeon).", "pydefect, finite-size charge corrections: 2 s on 4 vCPUs (AMD EPYC)."]}}